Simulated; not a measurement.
{"formula": "Sc8As3PS3", "space_group": "R-3m", "property": "optical response and colour of a metal", "method": {"name": "r²SCAN", "program": "dft", "known_error": "In our tests on 21 metals, its reflectance near 633 nm missed the measured one by 4 percentage points in the median, but by 19 to 28 in copper, TiN and AuAl₂, and in an earlier test by 38 in VN."}, "notes": ["The spectrum is that of independent particles, without local fields or spin–orbit coupling. The free electrons' damping isn't calculated, but taken as 0.1 eV. The transitions between bands are smeared by 0.1 eV, and their lifetimes, which would smooth peaks and dips, are left out.", "A reflectance is a flat surface's at normal incidence, and the colour is that of its mirror reflection in daylight. They and ε are means over polarisations. The film is free-standing and has that mean ε, and the sunlight is AM1.5G. The sphere is far smaller than the wavelength, and a value for a range is a mean over photon energy. The dip is the lowest clear local minimum from 390 to 750 nm, and its place is only rough.", "The lowest plasmon is taken as the first energy at which ε₁ rises through zero with an ε₂ under 2, or under 5 if that zero is sharp. The strongest peak of energy loss can lie far higher. Over 8 eV ε₁ often grazes zero, so the plasmon can be many eV wide, and another zero could have counted. Its energy hasn't been tested against measurement."], "structure": {"cell": {"a": 7.488, "c": 18.505}, "sites": [["Sc", "6c", 0, 0, 0.2501], ["Sc", "18h", 0.1637, 0.8363, 0.0802], ["As", "9d", 0.5, 0, 0.5], ["P", "3a", 0, 0, 0], ["S", "9e", 0.5, 0, 0]], "relaxed_in": "r²SCAN", "starting_structure": "a calculated one from the Alexandria database"}, "values": {"unscreened_plasma_energy_of_free_electrons_eV": 2.91, "least_unscreened_plasma_energy_over_polarisations_eV": 2.81, "polarisation_of_plasmon_and_onset": "none, as they are those of the mean ε", "lowest_plasmon_eV": 18.01, "interband_onset_eV": null, "reflectance_percent": {"450 nm": 34, "550 nm": 29, "633 nm": 27, "650 nm": 26}, "permittivity_at_633_nm": {"ε1": 4.6, "ε2": 6.1}, "dip_in_reflectance": {"wavelength_nm": 670, "reflectance_percent": 25}, "interband_ε2": {"0.5 eV": 43, "0.75 eV": 22, "1 eV": 19, "1.25 eV": 9.8, "1.5 eV": 7.5, "2 eV": 6.5, "3 eV": 9.1, "5 eV": 7.0}, "colour_CIELAB": {"L*": 61, "a*": 1, "b*": -6, "C*": 6}, "sunlight_absorbed_by_an_opaque_piece_percent": 57, "daylight_through_a_10_nm_film_percent": 51, "width_of_hyperbolic_range_eV": 0.0, "absorption_of_a_small_sphere_in_water_um2_per_um3": {"400 to 700 nm": 15, "700 to 1350 nm": 14}, "mean_interband_ε2_from_800_to_2500_nm": 17}, "ground_state": {"method": "r²SCAN", "program": "dft", "energy_above_hull_meV_per_atom": 38, "magnetic_order": "none"}, "notes_on_the_results": {"notes": ["The free electrons' plasma energy is 2.91 eV (3.0 across c and 2.8 along c). The mean ε₁ first rises through zero at 1.66 eV, but with an ε₂ of 6.4 that is too damped to count as a plasmon. The lowest zero that is sharp, or has little loss, is the plasmon at 18.01 eV.", "Up to 8 eV, the mean ε₂ of the transitions between bands has a local peak of 9.4 at 3.4 eV. It is already over 1 at 0.3 eV, the lowest energy that is looked at, so no onset is given. A clear window, in which it stays under 1 just above the plasmon, is looked for only where the plasmon lies under 5 eV.", "At 633 nm, depending on the polarisation, it reflects 28% across c and 25% along c, a contrast of 4 points by the unrounded values.", "Between 0.5 and 5 eV, a small sphere of it in water absorbs with its most prominent peak at 1.64 eV, where its cross-section for each volume is 21 μm² per μm³ and ε is −0.62 + 6.7i for the polarisation that absorbs most. By 5 eV that cross-section has risen further, to 47. The sphere's plasmon needs ε₁ near −3.5 and a small ε₂.", "From 7.05 eV to 7.37 eV, ε₁ is negative for one polarisation and positive for another. But to count as hyperbolic it has to be larger in size than ε₂ in both, and no such range is 0.05 eV wide. Within that stretch it comes nearest at 7.16 eV, where ε is −1.0 + 5.2i across c and 0.17 + 5.3i along c."]}, "run_times": {"this_property": ["r²SCAN single point with independent-particle optics (15 atoms, 6×6×6 k-mesh, 205 bands, k·p interpolation between the k-points): 2.4 min on 4 vCPUs (AMD EPYC)."]}}